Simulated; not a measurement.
{"formula": "CsBr2F", "space_group": "P4/mmm", "property": "dielectric response", "method": {"name": "r²SCAN perturbation theory for the field, and r²SCAN+rVV10 finite displacements for the vibrations, at 0 K", "program": "dft", "known_error": "In our tests against measurements, in r²SCAN, electronic permittivities of main-group and closed-shell compounds were typically 4% too high (65 crystals)."}, "notes": ["The indices and the reflectance, at normal incidence, hold well below the gap and above the vibrations, and the polarisability is by Clausius and Mossotti's relation. A single permittivity is a mean over directions, and the single index and the reflectance follow from the mean electronic permittivity. The principal indices are listed lowest first, and the birefringence is their spread.", "Tensors have x along a and y in the plane of a and b, and a Born tensor is that of the atom at its site's listed position, with a row for each direction of the field.", "The listed frequencies are harmonic, at Γ and transverse, with each degenerate set given once, and a negative one is imaginary. Stability away from Γ wasn't calculated.", "The remaining notes are on the crystal's structure and ground state.", "The gap of a halide in r²SCAN+rVV10 is typically 25 to 35% too narrow, by our tests."], "caution": "Some of these results are doubtful; see the notes after them.", "values": {"static_permittivity": null, "electronic_permittivity": 3.4, "ionic_permittivity": null, "refractive_index": 1.84, "principal_refractive_indices": [1.529, 1.529, 2.348], "birefringence": 0.82, "reflectance_below_the_gap": 0.088, "electronic_polarisability_Å3_per_formula_unit": 13.6, "static_permittivity_tensor": null, "electronic_permittivity_tensor": [[2.34, 0, 0], [0, 2.34, 0], [0, 0, 5.52]], "born_charges_e": [{"site": "Cs", "mean": 1.43, "tensor": [[1.48, 0, 0], [0, 1.48, 0], [0, 0, 1.34]]}, {"site": "Br", "mean": 0.42, "tensor": [[-0.24, 0, 0], [0, -0.24, 0], [0, 0, 1.73]]}, {"site": "F", "mean": -2.27, "tensor": [[-1.0, 0, 0], [0, -1.0, 0], [0, 0, -4.79]]}], "infrared_active_frequencies_cm-1": [-34, 56, 60, 161], "permittivity_that_each_adds": null, "other_optical_frequencies_cm-1": [103, 280], "highest_polar_longitudinal_frequency_cm-1": 298}, "structure": {"cell": {"a": 4.199, "c": 7.296}, "sites": [["Cs", "1a", 0, 0, 0], ["Br", "2h", 0.5, 0.5, 0.3378], ["F", "1c", 0.5, 0.5, 0]], "relaxed_in": "r²SCAN+rVV10", "starting_structure": "a calculated one from the Materials Project"}, "ground_state": {"method": "r²SCAN+rVV10", "program": "dft", "energy_above_hull_meV_per_atom": 11, "magnetic_order": "none"}, "notes_on_the_results": {"notes": ["The static permittivity is too unsure to count as a result. A polar vibration, at 34i cm⁻¹, is too near zero to tell whether the crystal would distort, since for such a vibration a real frequency under 35 cm⁻¹ can't be told from an imaginary one. From the electrons and the real vibrations alone, the static permittivity would be 4.01 in the plane of a and b and 7.56 along c, with a mean of 5.19. That leaves out a polar vibration that came out imaginary or at zero, so a real crystal's value may be far higher for a field along that vibration's dipole.", "The lowest optical vibration's kinetic energy is 94% F, and the highest one's 100% Br.", "The structure's symmetry forbids piezoelectricity."]}, "run_times": {"this_property": ["r²SCAN+rVV10 finite-difference Γ-point phonons with their ground state (4 atoms, 128 k-points): 11 s on 16 vCPUs (AMD EPYC).", "r²SCAN DFPT permittivity and Born charges with their ground state (4 atoms, 128 k-points, 864-point k-mesh for the density and further k-points of its own for the field's response): 61 s on 4 vCPUs (AMD EPYC).", "Together these used 7.0 vCPU-minutes."]}}